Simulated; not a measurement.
{"formula": "AgBiF4", "space_group": "P4/mmm", "property": "point defect", "of": {"defect": "Mg on Bi's site"}, "method": {"name": "r²SCAN supercell at one k-point, searched from several starting structures in PBEsol, corrected for its size, and set against HSE06's band edges", "program": "VASP 6.6.1, with our DFT code for the band edges and the permittivity, and pydefect 0.10.1 for the correction", "known_error": "Twenty-four acceptors' levels were 0.26 eV from measured ones on average, and mostly too deep; formation energies were 0.5 eV off for Schottky and Frenkel pairs, nearly all in halides, and a like calculation of neutral oxygen vacancies was 0.8 eV off."}, "notes": ["Charges from +1 to −1 were calculated, in a supercell of 48 atoms whose images lie 9.8 Å apart. There, at one mean-value k-point, away from Γ, VASP relaxed eight defect structures with PBEsol, and then, with r²SCAN, the best at each charge that the defect held. A relaxation stops, often at its first step in the second functional, once it is predicted to gain under 4 meV more in the first or 8 meV in the second, and that gain is counted. One that runs out of steps may have up to 50 meV left. The size correction (after Kumagai and Oba) uses a static permittivity of 9 to 75 by axis.", "The band edges are HSE06's, by our DFT code, 3.8 eV apart. Aligned by the mean electrostatic potential, HSE06's valence-band top lies 1.08 eV below r²SCAN's, and its conduction-band bottom 0.45 eV above r²SCAN's, whose gap is 2.28 eV with the supercell's settings. These values leave out spin–orbit coupling, which narrows the ground state's gap by 0.49 eV. Unless it is said below, a deep level stays put while those edges move, so its depth changes by that edge's shift.", "Only the nearest neighbours are listed, so longer bonds may be left out.", "The remaining notes are on the crystal's structure and ground state.", "r²SCAN puts Cu's and Ag's filled d levels too high, so such a compound's gap is typically 1 to 2 eV too narrow, and can close.", "With spin–orbit coupling a gap in r²SCAN is usually too narrow, so it needn't be nearer the real one than the gap without."], "caution": "Some of these results are doubtful; see the notes after them.", "values": {"stable_charges": null, "transition_levels": null, "formation_energy_with_fermi_level_at_valence_band_top_eV": null, "formation_energy_with_fermi_level_in_mid_gap_eV": null}, "structure": {"cell": {"a": 3.957, "c": 5.816}, "sites": [["Ag", "1a", 0, 0, 0], ["Bi", "1d", 0.5, 0.5, 0.5], ["F", "4i", 0, 0.5, 0.2734]], "relaxed_in": "r²SCAN", "starting_structure": "a calculated one, made by putting other elements into a structure from the Materials Project or the Crystallography Open Database and relaxing it with the learned potential PET-OMat"}, "ground_state": {"method": "r²SCAN", "program": "our DFT code", "energy_above_hull_meV_per_atom": 19, "magnetic_order": "none"}, "notes_on_the_results": {"notes": ["The defect's levels aren't settled, since at a charge of +1 the whole cell rearranged. Started from the same rearrangement, the perfect supercell gains nothing that matters in PBEsol, so the rearrangement is the defect's own, and reaches too far for this cell.", "The study goes on without counting those runs of the defect, so none of the numbers below is settled. That leaves no calculated state at a charge of +1, though one there may be stable. It may lie far lower, so any formation energy below may be far too high, and any charge beyond those that were calculated is a guess. As the Fermi level rises through the gap, the defect's charge goes from 0 to −1. (0/−1) lies 1.58 eV above the valence-band top and 2.23 eV below the conduction-band bottom: its hole traps itself on a single Ag (one with 5 F neighbours). That comes from the closed shell's own orbital, counted from the band edge, which avoids the self-interaction that spreads such a carrier. This level moves with that edge, so HSE06's shift is no part of its depth.", "At a charge of −1, it has 4 F at 1.95 Å, where Bi had 8 F at 2.38 Å (of which 4 F are now 2.65 to 2.89 Å away). At a charge of 0 the defect has the trapped hole. 79% of its orbital is on one Ag. The Ag's 5 bonds to F, of 2.35 to 2.57 Å, change by between −0.36 and +0.07 Å.", "Formation energy, not settled: 0.05 eV with the Fermi level in mid-gap (0.38 eV at the valence-band top and −1.85 eV at the conduction-band bottom), under the conditions of growth that favour the defect most, with chemical potentials, counted from the elements at 0 K, of −8.10 eV for Mg and −5.31 eV for Bi, in equilibrium with solid AgF from our own calculations, solid AgBi₄F₁₃ (structure by analogy), solid Ag₃F₄ (structure by analogy) and solid AgMgF₃ from the Materials Project. Where the energy is below zero, the defect would form until it had moved the Fermi level. These energies put the crystal 19 meV per atom above its competing phases of other formulas, which is within the functional's error, so it is taken as level with them, which narrows the chemical potentials' range or fixes them.", "At a charge of 0 the defect can capture an electron from the conduction-band bottom, which frees 2.23 eV. Its luminescence isn't settled, since its levels aren't, so these numbers are only for information. The atoms then move, by 4.5 amu^½ Å in mass-weighted distance, and give 1.43 eV to phonons, so the emission peaks at 0.81 eV. Of that relaxation, 0.55 eV is the correction for the cell's size, mostly for the ions' polarisation beyond it. The motion and its forces are only those within the cell. By the forces that set off that motion, the phonons' mean energy is 43 meV, and so the Huang–Rhys factor is 33. That makes the band 0.58 eV wide at half its height in the cold, and 0.71 eV at 300 K. The two states' parabolas cross 0.11 eV up, which is the classical barrier to capture without light. Any error in HSE06's gap passes into these energies.", "At a charge of +1 at least one starting structure didn't settle, or rearranged the whole cell, and is left out."]}, "run_times": {"this_property": ["Our DFT code, r²SCAN single point, 2 runs (6 atoms): 4 s (96 k-points) and 6 s (392 k-points) on 4 vCPUs (AMD EPYC).", "Our DFT code, HSE06 single point with band energies (6 atoms, 108 k-points, bands at 2 k-points): 16 s on 16 vCPUs (Intel Xeon).", "Our DFT code, r²SCAN single point with band energies (6 atoms, 216 k-points, bands at 4 k-points): 4 s on 4 vCPUs (AMD EPYC).", "Our DFT code, r²SCAN DFPT Γ-point phonons, permittivity and Born charges with their ground state (6 atoms, 150 k-points, further k-points of its own for the field's response): 51 s on 4 vCPUs (Intel Xeon).", "pydefect, finite-size charge corrections, 15 runs: 2 to 4 s each on 4 vCPUs (Intel Xeon), summing to 35 s.", "Its runs, timed or not, include those on the perfect crystal, and any on an element, but not those behind its hull of competing phases."]}}